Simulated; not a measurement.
{"title": "On ScF₃(100) at its sixfold site, one Sc atom takes 3 I in exchange for the surface's halide", "sort": "ligand exchange", "process": "A model of a step in thermal atomic layer etching. Materials and reagents are varied systematically, so this pair needn't be a known or workable etch.", "surface": "ScF₃(100) at its sixfold site. The reacting atom is one of the top Sc atoms, chosen for its bonds to F. It starts with 6 F as neighbours, of which 1 F is terminal.", "notation": "Each energy is that of its equation's right side less the left, so it's negative where energy is released. What isn't in square brackets is a gas.", "series": [{"series": "On fluorides and fluorinated surfaces, a metal atom takes 3 I in exchange for the surface's halide", "what_changes": "the surface", "here": "ScF₃(100) at its sixfold site"}, {"series": "On ScF₃(100) at its sixfold site, one Sc atom takes 3 of an anionic ligand in exchange for the surface's halide", "what_changes": "the ligand", "here": "I"}, {"series": "On ScF₃(100) at its sixfold site, one Sc atom takes one I after another", "what_changes": "their number", "here": 3}, {"series": "On fluorides and fluorinated surfaces, a metal atom takes as many I as its valence", "what_changes": "the surface", "here": "ScF₃(100) at its sixfold site"}], "method": {"slab": "The slab was cut from the crystal, at r²SCAN+rVV10's lattice, as a stoichiometric and nonpolar one whose ending the learned potential PET-MAD chose. Both its sides were relaxed in r²SCAN+rVV10 before its lowest atoms were held. For this record DFT relaxed all but the 35 held atoms of the slab's 120 (Sc₃₀F₉₀), in a periodic cell of 12.72 by 12.72 Å at 90° (1.62 nm²) that is 32.5 Å high.", "dft": "Plane-wave PAW DFT in our DFT code, with a cutoff of 570 eV (around which the plane waves fade out), the Γ point alone, Gaussian smearing of 0.02 eV and a dipole correction. Each gas is one molecule in a box, at the same cutoff. Structures were converged on r²SCAN+rVV10's own forces, to 0.03 eV/Å unless a doubt says otherwise, by our optimiser, in which a learned potential only chooses the next point. Each energy is then a single point with a search for lower electronic states, magnetic ones included. The values in HSE06-D3(BJ), rev-vdW-DF2, RPBE and ωB97M-V are such single points on r²SCAN+rVV10's structures, and not those methods' own minima or saddles. RPBE has no dispersion term, so can put a state that dispersion binds, as it does a large adsorbed molecule, far too high.", "search": "Each changed surface was searched with the potential PET-MAD-S 1.6, learned from r²SCAN without spin, with D3(BJ) added, in 432 to 672 relaxations from random starts, short hot dynamics, ligands placed anew and hops of anions. Only forms in which every ligand is whole and bonded to the reacting atom, and no other metal atom has moved by over 1.6 Å, were counted. Those counts include a deeper search, from new starts and with more moves of anions, for the surface with 2 I on its Sc atom and 2 F fewer, the surface with 3 I on its Sc atom and 3 F fewer and the surface without its Sc atom and 3 F. The vacancy was also searched without the limit on moves, which gained 0.1 eV at most. Molecules' shapes and spins were searched with the learned potential OrbMol-v2. DFT relaxed the lowest one or few of each, and its own lowest is given. A lower form may exist.", "crystal": "The bulk crystal is ScF₃ in the space group Pm-3m, relaxed in r²SCAN+rVV10, with a 5×5×5 mesh of k-points."}, "known_errors": ["This sort missed our check against the temperatures at which chlorosilanes and TiCl₄ begin to etch fluoride powders, which tests only an order. Over 17 cases, the energy of an atom's whole removal from one flat face in r²SCAN+rVV10 put 28 of 38 like pairs (74%) in the measured order, where the mark was 75% and chance gives 50%. Those cases rest on seven slabs, and no other ligand or sort of surface was tested.", "A search with twice the effort and another seed led DFT to a form of one of the changed surfaces over 0.1 eV lower in 11 of 46 repeated cases (by up to 1.33 eV). Those repeats were made without any deeper search. On halides, slabs with 1.5 to 2.1 times the atoms changed 12 cases' energies by 0.076 eV on average (2.1% of their mean size), and by at most 0.22. VASP, on the same structures and where it found the same total moments, changed 26 cases' energies by 0.035 eV on average (1.3% of their mean size), and by at most 0.18. A finer k-mesh changed 24 cases' energies by 0.007 eV on average (0.2% of their mean size), and by at most 0.08.", "With two or more ligands on the atom, one search alone can miss a far lower form. ", "Molecules and crystals passed our check of the changes between like cases, against measured or tabulated enthalpies, which include the vibrations that these energies lack. r²SCAN+rVV10's mean errors, with their shares of the enthalpies' mean size, were 0.17 eV (5%) for 19 sublimations of halides, 0.10 eV (9%) for 13 gaseous dimers and adducts, 0.31 eV (33%) for 9 gas reactions that each exchange two to four F for Cl (half of it from InF₃ alone) and 0.33 eV (35%) for 4 reactions that form gaseous acetylacetonates. In the first two groups its values mostly lie above the enthalpies. On r²SCAN+rVV10's structures the four shares were 4, 8, 50 and 52% in HSE06-D3(BJ); 11, 10, 39 and 46% in rev-vdW-DF2; 43, 42, 41 and 53% in RPBE; 4, 5, 35 and 24% in ωB97M-V.", "Energies are electronic ones, extrapolated to no smearing, with no zero-point, thermal or entropy terms and no spin–orbit coupling. They hold for this slab and coverage, and the slab's size wasn't varied for this case.", "These are differences between minima. No barrier was calculated, nor any decomposition of the ligands, and each gas is the one written molecule, though some would condense or form larger ones."], "doubts": ["Some of these results are doubtful; see the notes after them."], "values": [{"quantity": "energy to take up the last ligand from its acid", "definition": "[the surface with 2 I on its Sc atom and 2 F fewer] + HI → [the surface with 3 I on its Sc atom and 3 F fewer] + HF", "eV": {"r²SCAN+rVV10": 0.88, "HSE06-D3(BJ)": 0.88, "rev-vdW-DF2": 1.07, "RPBE": 1.66, "ωB97M-V": 0.91}, "agreement": "The 4 methods with dispersion agree on the sign, and span 0.19 eV, or 22% of r²SCAN+rVV10's value. RPBE, without dispersion, has the same sign as r²SCAN+rVV10."}, {"quantity": "energy for the atom to leave with its ligands", "definition": "[the surface with 3 I on its Sc atom and 3 F fewer] → [the surface without its Sc atom and 3 F] + ScI₃", "eV": {"r²SCAN+rVV10": 4.21, "HSE06-D3(BJ)": 4.61, "rev-vdW-DF2": 3.64, "RPBE": 2.09, "ωB97M-V": 4.37}, "agreement": "The 4 methods with dispersion agree on the sign, and span 0.97 eV, or 23% of r²SCAN+rVV10's value. RPBE, without dispersion, has the same sign as r²SCAN+rVV10."}, {"quantity": "energy for the atom to leave as its plain halide", "definition": "[the starting surface] → [the surface without its Sc atom and 3 F] + ScF₃", "eV": {"r²SCAN+rVV10": 4.58, "HSE06-D3(BJ)": 5.08, "rev-vdW-DF2": 4.35, "RPBE": 4.2, "ωB97M-V": 4.59}, "agreement": "The 4 methods with dispersion agree on the sign, and span 0.73 eV, or 16% of r²SCAN+rVV10's value. RPBE, without dispersion, has the same sign as r²SCAN+rVV10."}, {"quantity": "energy of the whole removal from this site", "definition": "[the starting surface] + 3 HI → [the surface without its Sc atom and 3 F] + ScI₃ + 3 HF", "eV": {"r²SCAN+rVV10": 5.19, "HSE06-D3(BJ)": 5.43, "rev-vdW-DF2": 5.17, "RPBE": 4.97, "ωB97M-V": 5.33}, "agreement": "The 4 methods with dispersion agree on the sign, and span 0.26 eV, or 5% of r²SCAN+rVV10's value. RPBE, without dispersion, has the same sign as r²SCAN+rVV10."}, {"quantity": "energy of the whole removal from the bulk crystal", "definition": "[one Sc atom's share of the bulk crystal] + 3 HI → ScI₃ + 3 HF", "eV": {"r²SCAN+rVV10": 4.38, "HSE06-D3(BJ)": 4.05, "rev-vdW-DF2": 4.09, "RPBE": 3.25, "ωB97M-V": 4.52}, "agreement": "The 4 methods with dispersion agree on the sign, and span 0.47 eV, or 11% of r²SCAN+rVV10's value. RPBE, without dispersion, has the same sign as r²SCAN+rVV10."}, {"quantity": "energy to take up the last ligand from another reagent", "definition": "[the surface with 2 I on its Sc atom and 2 F fewer] + SiI₄ → [the surface with 3 I on its Sc atom and 3 F fewer] + SiFI₃", "eV": {"r²SCAN+rVV10": 0.31, "HSE06-D3(BJ)": 0.51, "rev-vdW-DF2": 0.57, "RPBE": 1.18, "ωB97M-V": 0.34}, "agreement": "The 4 methods with dispersion agree on the sign, and span 0.26 eV, or 84% of r²SCAN+rVV10's value. RPBE, without dispersion, has the same sign as r²SCAN+rVV10."}, {"quantity": "energy of the whole removal from this site by that reagent", "definition": "[the starting surface] + 3 SiI₄ → [the surface without its Sc atom and 3 F] + ScI₃ + 3 SiFI₃", "eV": {"r²SCAN+rVV10": 3.47, "HSE06-D3(BJ)": 4.31, "rev-vdW-DF2": 3.67, "RPBE": 3.52, "ωB97M-V": 3.6}, "agreement": "The 4 methods with dispersion agree on the sign, and span 0.84 eV, or 24% of r²SCAN+rVV10's value. RPBE, without dispersion, has the same sign as r²SCAN+rVV10."}], "notes": ["In the search for the surface with 3 I on its Sc atom and 3 F fewer, the learned potential met a form 1.01 eV below its own lowest, in which a ligand was no longer bonded to the reacting atom, and which DFT didn't calculate. That form was passed over, so the state may be metastable."], "states": {"about": "All of these are r²SCAN+rVV10's, unless a key names another method. An atom's number is its place in the cell, and a bonded neighbour is any atom within about 1.3 times the sum of the covalent radii. A slab's gap and edges are those of the whole thin slab at its k-points, surface states and underside included, so they aren't the material's own. Where a molecule has no bound empty level, its LUMO is a state of its box. The dipole is the whole cell's, and is positive where its positive end is on top. Numbers differ from state to state. Positions are those of the reacting atom, its ligands and their bonded neighbours, or of the atoms around a vacancy, with the vacuum along +z.", "each": [{"state": "the starting surface", "formula": "Sc₃₀F₉₀", "bonded_neighbours_Å": {"Sc30": "F115 1.83, F93 2.07, F106 2.07, F110 2.07, F92 2.07, F90 2.15"}, "bonds_that_tie_it_to_the_surface_Å": {"Sc30": [2.07, 2.07, 2.07, 2.07, 2.15]}, "bader_charges_e": {"Sc30": 2.25}, "gap_eV": {"r²SCAN+rVV10": 5.96, "HSE06-D3(BJ)": 7.66}, "band_edges_from_the_vacuum_eV": {"r²SCAN+rVV10": {"highest_filled": -10.08, "lowest_empty": -4.12}, "HSE06-D3(BJ)": {"highest_filled": -11.18, "lowest_empty": -3.52}}, "dipole_e_Å": 0.01, "positions_Å": "Sc30 0.02 -0.01 16.37; F90 0.09 -0.13 14.22; F92 -1.93 0.63 16.08; F93 -0.62 -1.97 16.28; F106 1.97 -0.67 16.30; F110 0.68 1.93 16.11; F115 -0.08 0.12 18.19"}, {"state": "the surface with 2 I on its Sc atom and 2 F fewer", "formula": "Sc₃₀I₂F₈₈", "other_starts_relaxed_by_dft_lie_higher_by_eV": [0.36, 0.43], "bonded_neighbours_Å": {"Sc30": "F92 2.00, F90 2.02, F109 2.03, F93 2.04, I119 2.90, I120 2.90"}, "bonds_that_tie_it_to_the_surface_Å": {"Sc30": [2.0, 2.02, 2.03, 2.04]}, "ligands'_bonds_to_metal_atoms_Å": ["I: I119–Sc27 3.00, I119–Sc30 2.90", "I: I120–Sc23 2.99, I120–Sc30 2.90"], "rise_from_its_starting_place_Å": -0.26, "bader_charges_e": {"Sc30": 2.15, "I119": -0.64, "I120": -0.63, "sum over the ligands": -1.27}, "gap_eV": {"r²SCAN+rVV10": 3.64, "HSE06-D3(BJ)": 4.66}, "dipole_e_Å": 0.37}, {"state": "the surface with 3 I on its Sc atom and 3 F fewer", "formula": "Sc₃₀I₃F₈₇", "other_starts_relaxed_by_dft_lie_higher_by_eV": [0.0, 0.17, 0.2], "bonded_neighbours_Å": {"Sc30": "F108 1.96, F92 2.00, F90 2.04, I118 2.87, I119 2.95, I120 2.98"}, "bonds_that_tie_it_to_the_surface_Å": {"Sc30": [1.96, 2.0, 2.04]}, "ligands'_bonds_to_metal_atoms_Å": ["I: I118–Sc27 3.03, I118–Sc30 2.87", "I: I119–Sc23 3.00, I119–Sc30 2.95", "I: I120–Sc29 2.87, I120–Sc30 2.98"], "rise_from_its_starting_place_Å": -0.29, "bader_charges_e": {"Sc30": 2.07, "I118": -0.64, "I119": -0.65, "I120": -0.62, "sum over the ligands": -1.91}, "gap_eV": {"r²SCAN+rVV10": 3.37, "HSE06-D3(BJ)": 4.4}, "band_edges_from_the_vacuum_eV": {"r²SCAN+rVV10": {"highest_filled": -6.98, "lowest_empty": -3.61}, "HSE06-D3(BJ)": {"highest_filled": -7.4, "lowest_empty": -3.0}}, "dipole_e_Å": 0.64, "positions_Å": "Sc23 -3.65 1.28 15.90; Sc27 4.59 -1.55 15.77; Sc29 1.46 3.91 15.86; Sc30 -0.03 0.68 16.08; F90 0.03 -0.28 14.29; F92 -1.71 1.42 15.28; F108 1.01 2.05 15.13; I118 1.92 -1.13 17.14; I119 -2.11 -0.29 17.93; I120 0.56 2.62 18.27"}, {"state": "HI", "formula": "HI", "bonded_neighbours_Å": {"H1": "I2 1.61"}, "bader_charges_e": {"H1": -0.06, "I2": 0.06}}, {"state": "HF", "formula": "HF", "bonded_neighbours_Å": {"H1": "F2 0.92"}, "bader_charges_e": {"H1": 0.72, "F2": -0.72}}, {"state": "the surface without its Sc atom and 3 F", "formula": "Sc₂₉F₈₇", "other_starts_relaxed_by_dft_lie_higher_by_eV": [0.13, 0.51, 0.78], "bonded_neighbours_Å": {"F88": "Sc20 1.85", "F90": "Sc23 2.02, Sc24 2.17", "F111": "Sc27 1.95, Sc17 2.05", "Sc27": "F111 1.95, F102 2.03, F103 2.04, F97 2.08, F108 2.09, F96 2.12", "Sc21": "F63 1.96, F104 2.03, F92 2.07, F105 2.10, F107 2.10, F91 2.10", "Sc28": "F110 1.83, F106 2.11, F83 2.11, F103 2.11, F99 2.13, F104 2.16", "Sc24": "F72 1.96, F108 2.04, F98 2.06, F91 2.09, F97 2.09, F90 2.17", "Sc17": "F51 1.96, F81 2.00, F82 2.02, F80 2.03, F73 2.05, F111 2.05"}, "gap_eV": {"r²SCAN+rVV10": 5.52, "HSE06-D3(BJ)": 7.12}, "dipole_e_Å": 1.14, "positions_Å": "Sc17 3.83 -1.26 11.92; Sc21 11.31 -4.97 15.66; Sc24 7.96 -2.74 15.91; Sc27 4.99 -1.30 15.62; Sc28 2.59 -4.58 16.35; F88 0.06 -0.02 14.17; F90 8.70 -0.74 16.27; F111 3.99 -1.08 13.96"}, {"state": "ScI₃", "formula": "ScI₃", "bonded_neighbours_Å": {"Sc1": "I4 2.64, I3 2.64, I2 2.64"}, "bader_charges_e": {"Sc1": 1.79, "I2": -0.6, "I3": -0.59, "I4": -0.59}, "homo_lumo_gap_eV": {"r²SCAN+rVV10": 2.91, "HSE06-D3(BJ)": 3.72}, "positions_Å": "Sc1 8.45 8.27 8.08; I2 6.02 7.79 7.15; I3 9.99 6.26 8.85; I4 9.35 10.75 8.23"}, {"state": "ScF₃", "formula": "ScF₃", "bonded_neighbours_Å": {"Sc1": "F3 1.84, F4 1.84, F2 1.84"}, "bader_charges_e": {"Sc1": 2.16, "F4": -0.72}}, {"state": "SiI₄", "formula": "SiI₄", "bonded_neighbours_Å": {"Si1": "I5 2.44, I3 2.44, I2 2.44, I4 2.44"}, "bader_charges_e": {"Si1": 2.04, "I5": -0.51}}, {"state": "SiFI₃", "formula": "SiI₃F", "bonded_neighbours_Å": {"Si1": "F2 1.58, I5 2.42, I3 2.42, I4 2.42"}, "bader_charges_e": {"Si1": 2.5, "F2": -0.87, "I5": -0.54}}]}, "notes_on_the_results": {"doubts": ["In the surface without its Sc atom and 3 F, 3 atoms that lay over 6 Å from the site have moved by over 0.9 Å, so its energy includes a wider rearrangement, and may depend on the cell.", "Against the bulk crystal the vacancy costs 0.81 eV in r²SCAN+rVV10 but 1.38 in HSE06-D3(BJ), so its form may be peculiar to the former."]}, "run_times": ["r²SCAN+rVV10 relaxation in our DFT code, with the learned potential PET-MAD choosing the steps, 18 runs (116 to 120 atoms): 50 to 205 s each on 16 vCPUs (AMD EPYC, Intel Xeon).", "r²SCAN+rVV10 single point in our DFT code, with a search for lower electronic states, 18 runs (116 to 120 atoms): 88 to 301 s each on 16 vCPUs (AMD EPYC, AMD EPYC 9755, Intel Xeon).", "search for low forms with the learned potential PET-MAD and D3(BJ), 9 runs (116 to 120 atoms): 1,628 to 8,216 s each on 16 vCPUs (AMD EPYC, Intel Xeon).", "search for low forms with the learned potential PET-MAD and D3(BJ) (120 atoms): 2,358 s on 32 vCPUs (AMD EPYC).", "rev-vdW-DF2 single point in our DFT code, with a search for lower electronic states, 5 runs (116 to 120 atoms): 53 to 74 s each on 16 vCPUs (AMD EPYC).", "RPBE single point in our DFT code, with a search for lower electronic states, 5 runs (116 to 120 atoms): 38 to 118 s each on 16 vCPUs (AMD EPYC, Intel Xeon).", "HSE06-D3(BJ) single point in our DFT code, with a search for lower electronic states, 3 runs (120 atoms): 19 to 27 s each on one H100.", "ωB97M-V single point in our DFT code, with a search for lower electronic states, 2 runs (116 to 120 atoms): 48 to 54 s each on one H200.", "ωB97M-V single point in our DFT code, with a search for lower electronic states, 2 runs (120 atoms): 52 to 55 s each on one H100.", "search for a molecule's low forms with the learned potential OrbMol-v2, 6 runs (2 to 5 atoms): 9 to 16 s each on 8 vCPUs (AMD EPYC).", "r²SCAN+rVV10 relaxation of a molecule in our DFT code, with the learned potential OrbMol-v2 choosing the steps, 6 runs (2 to 5 atoms): 12 to 41 s each on 16 vCPUs (AMD EPYC, Intel Xeon).", "r²SCAN+rVV10 single point of a molecule in our DFT code, with a search for lower electronic states, 6 runs (2 to 5 atoms): 32 to 97 s each on 8 vCPUs (AMD EPYC).", "rev-vdW-DF2 single point of a molecule in our DFT code, with a search for lower electronic states, 6 runs (2 to 5 atoms): 18 to 29 s each on 8 vCPUs (AMD EPYC).", "RPBE single point of a molecule in our DFT code, with a search for lower electronic states, 6 runs (2 to 5 atoms): 9 to 40 s each on 8 vCPUs (AMD EPYC).", "HSE06-D3(BJ) single point of a molecule in our DFT code, with a search for lower electronic states, 3 runs (2 to 4 atoms): 19 to 24 s each on 8 vCPUs (AMD EPYC).", "ωB97M-V single point of a molecule in our DFT code, with a search for lower electronic states, 3 runs (2 to 4 atoms): 60 to 90 s each on 8 vCPUs (AMD EPYC).", "HSE06-D3(BJ) single point in our DFT code, with a search for lower electronic states (116 atoms): 19 s on one H200.", "HSE06-D3(BJ) single point of a molecule in our DFT code, with a search for lower electronic states (4 atoms): 60 s on 16 vCPUs (Intel Xeon).", "ωB97M-V single point of a molecule in our DFT code, with a search for lower electronic states (4 atoms): 113 s on 16 vCPUs (Intel Xeon).", "HSE06-D3(BJ) single point in our DFT code, with a search for lower electronic states (116 atoms): 559 s on 16 vCPUs (Intel Xeon).", "ωB97M-V single point in our DFT code, with a search for lower electronic states (116 atoms): 2,511 s on 16 vCPUs (Intel Xeon).", "HSE06-D3(BJ) single point of a molecule in our DFT code, with a search for lower electronic states, 2 runs (5 atoms): 11 to 17 s each on one H200.", "ωB97M-V single point of a molecule in our DFT code, with a search for lower electronic states, 2 runs (5 atoms): 18 to 20 s each on one H200.", "r²SCAN+rVV10 single point of the bulk crystal in our DFT code, with a search for lower electronic states (4 atoms): 5 s on 16 vCPUs (AMD EPYC).", "rev-vdW-DF2 single point of the bulk crystal in our DFT code, with a search for lower electronic states (4 atoms): 4 s on 16 vCPUs (AMD EPYC).", "RPBE single point of the bulk crystal in our DFT code, with a search for lower electronic states (4 atoms): 5 s on 16 vCPUs (AMD EPYC).", "HSE06-D3(BJ) single point of the bulk crystal in our DFT code, with a search for lower electronic states (4 atoms): 13 s on one H200.", "ωB97M-V single point of the bulk crystal in our DFT code, with a search for lower electronic states (4 atoms): 16 s on one H200."]}